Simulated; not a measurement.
{"formula": "KCoTaSe3", "space_group": "P2_1/m", "property": "electric field gradients and quadrupole couplings", "method": {"name": "r²SCAN", "program": "dft", "known_error": "In our tests on 74 crystals, none a known magnet or with a U, 83 quadrupole couplings lay typically 10% from the measured ones, but small ones can be far off, and in four salts with nearly degenerate d orbitals Fe's Mössbauer splittings were mostly 1.6 to 3 times too large."}, "notes": ["The gradients are for atoms at rest. Vzz is the tensor's principal value of largest size. A coupling is the size of eQVzz/h, for the isotope's tabulated quadrupole moment Q (Stone, IAEA, INDC(NDS)-0833, 2021). A site's number counts its element's sites in the structure's order.", "Spin–orbit coupling is left out, which can move the gradients at and beside Ta. In our tests it moved some heavy elements' by next to nothing, and Bi's in Bi₂Se₃ by over half.", "The gradients are those of the magnetic state, whose order, uneven filling of the orbitals or slight distortion can give a site a gradient or an asymmetry that the structure's symmetry forbids. Where it makes a site's atoms differ, the largest is given. An NQR line leaves out the hyperfine field of that order, which would split it.", "The remaining notes are on the crystal's structure and ground state.", "r²SCAN can give a metal moments that are too large, or that the real one lacks, and can choose the wrong order.", "r²SCAN puts the magnetic metals Cr, Fe and Co too low in energy beside many of their compounds, so this crystal's energy above the hull may be too high."], "caution": "Some of these results are doubtful; see the notes after them.", "structure": {"cell": {"a": 8.592, "b": 3.661, "c": 9.703, "beta": 115.23}, "sites": [["K", "2e", 0.2505, 0.25, 0.2661], ["Co", "2e", 0.0862, 0.25, 0.6079], ["Ta", "2e", 0.707, 0.25, 0.1785], ["Se", "2e", 0.1006, 0.25, 0.8575], ["Se", "2e", 0.5372, 0.25, 0.8679], ["Se", "2e", 0.7722, 0.25, 0.4568]], "relaxed_in": "r²SCAN", "starting_structure": "a calculated one from the Alexandria database"}, "values": {"sites": {"K": {"Vzz_1e21_V_per_m2": -1.71, "asymmetry": 0.08, "isotope": "39K", "quadrupole_coupling_size_MHz": 2.5, "highest_NQR_line_MHz": 1.25}, "Co": {"Vzz_1e21_V_per_m2": 5.6, "asymmetry": 0.76, "Vzz_axis": "at 49° to its shortest bond (to Se)", "isotope": "59Co", "quadrupole_coupling_size_MHz": 56.8, "highest_NQR_line_MHz": 11.4}, "Ta": {"Vzz_1e21_V_per_m2": -12.4, "asymmetry": 0.21, "isotope": "181Ta", "quadrupole_coupling_size_MHz": 954, "highest_NQR_line_MHz": 204}, "Se1": {"Vzz_1e21_V_per_m2": 7.43, "asymmetry": 0.7}, "Se2": {"Vzz_1e21_V_per_m2": -7.38, "asymmetry": 0.18}, "Se3": {"Vzz_1e21_V_per_m2": -8.21, "asymmetry": 0.2}}}, "ground_state": {"method": "r²SCAN", "program": "dft", "energy_above_hull_meV_per_atom": 24, "magnetic_order": "antiferromagnetic", "kind_of_order_is_decided_in_this_method": false}, "notes_on_the_results": {"notes": ["By Löwdin's projections, Co's d orbitals hold 7.84 electrons, and dxy + dx²−y² − (dxz + dyz)/2 − dz² is +0.19, with z along the axis of Vzz. These counts move charge from anions to cations, so they compare only between sites with like neighbours, and to about 0.03 electron. A positive imbalance makes Vzz more positive, but uneven p orbitals, which aren't counted, often outweigh it.", "At K, Ta, Se1, Se2 and Se3, a coarser mesh of k-points may change the gradient by up to a quarter, or by 0.04 × 10²¹ V/m² where it is small.", "The remaining notes are on the crystal's structure and ground state.", "The magnetic order is undecided, since the lowest states are too close to rank with confidence.", "The ground state's bands, in r²SCAN, touch or overlap only slightly, and that functional can close a real gap."]}, "run_times": {"this_property": ["r²SCAN single point with electric field gradients, 2 runs (24 atoms, spin-polarised): 2.1 min (160 k-points) and 6.1 min (330 k-points) on 16 vCPUs (Intel Xeon).", "r²SCAN single point (24 atoms, 192 k-points, spin-polarised): 4.3 min on 16 vCPUs (Intel Xeon).", "Together these used 3.4 vCPU-hours."]}}